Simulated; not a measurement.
{"formula": "CuMgO2", "space_group": "I4_1/amd", "property": "Bader charges", "method": {"name": "r²SCAN+U (U = 3 eV on Cu), with Bader's analysis of the density", "program": "our DFT code", "known_error": "In our tests on over 100 crystals, our DFT code's and VASP's mean charges of an element differed by 0.01 e in the median, and by about 0.3 e at most, in perchlorates, where our DFT code's match a calculation with all the electrons."}, "notes": ["A Bader charge is not an oxidation state: in a salt it's usually smaller, and in an alloy it also counts how the atoms share the space.", "Our own script averages the atoms' charges, and gives any maximum of the density on a bond between two like atoms of a non-metal or metalloid to those atoms.", "The remaining notes are on the crystal's structure and ground state.", "In our tests on ten oxides and oxychlorides of divalent Cu, the gap in r²SCAN with a U missed measured ones by 0.4 eV on average, and was from 1.0 too narrow to 0.4 too wide.", "r²SCAN+U can choose the wrong magnetic order, or give one to a crystal that really has none."], "values": {"mean_charges_e": {"Cu": 1.14, "Mg": 1.75, "O": -1.45}, "mean_basin_volumes_Å3": {"Cu": 9.4, "Mg": 4.5, "O": 12.4}}, "structure": {"origin_choice": 2, "cell": {"a": 5.693, "c": 9.537}, "sites": [["Cu", "8c", 0, 0, 0], ["Mg", "8d", 0, 0, 0.5], ["O", "16h", 0, 0.0121, 0.7227]], "relaxed_in": "r²SCAN+U (U = 3 eV on Cu)", "starting_structure": "a calculated one from the Alexandria database"}, "ground_state": {"method": "r²SCAN+U", "program": "our DFT code", "energy_above_hull_meV_per_atom": 31, "magnetic_order": "antiferromagnetic"}, "run_times": {"this_property": ["Our DFT code, r²SCAN+U single point with Bader charges (16 atoms, 245 k-points, spin-polarised): 25 s on 16 vCPUs (AMD EPYC)."]}}